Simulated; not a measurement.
{"property": "capture of carriers at a defect's level", "host": "Hf₀.₅Zr₀.₅O₂ in hafnia's polar orthorhombic form, with Hf and Zr in alternate (001) planes", "formula": "HfZrO4", "space_group": "Pc", "defect": "Al on a site of Hf next to C on a site of O", "symbol": "Al_Hf–C_O", "level": "(+3/+2)", "lies_on": "site 2 of O's 4 kinds (2 Hf and 1 Zr at a mean 2.11 Å in the crystal)", "series": ["Capture at the levels of Al_Hf–C_O in Hf₀.₅Zr₀.₅O₂ in hafnia's polar orthorhombic form, with Hf and Zr in alternate (001) planes", "Capture at the (+3/+2) level of Al_Hf in Hf₀.₅Zr₀.₅O₂ in hafnia's polar orthorhombic form, with Hf and Zr in alternate (001) planes, alone and with a neighbouring defect", "Capture at the (+3/+2) level of C_O in Hf₀.₅Zr₀.₅O₂ in hafnia's polar orthorhombic form, with Hf and Zr in alternate (001) planes, alone and with a neighbouring defect"], "method": "Every value is calculated by DFT, and not measured, in our plane-wave PAW DFT code. Each is under its method's name: the screened hybrid HSE06; DD-r²SCAN, which is r²SCAN with a share of 1/ε∞ = 0.205 of unscreened exact exchange; the middle-range hybrid HISS; or plain r²SCAN, whose gap is too narrow. The cell has 144 sites, on r²SCAN's lattice, with one mean-value k-point and smooth cutoffs centred on 510 eV (HSE06 and HISS) and 540 eV (DD-r²SCAN and r²SCAN). Each charge's start came from a search of many sites, shapes and spins in r²SCAN and HSE06, on an earlier build. HSE06 relaxed those starts. To find two states that a downhill path joins, one charge's structure is then given the other charge and relaxed. Each method relaxed both states at those spins, and followed each along the line through the minima, with closed shells kept unpolarised. Lower electronic states were searched for at both minima's structures, and not at the other points. The points take a looser SCF tolerance than the default, which moved a test's energy by under 0.2 meV. Where the carrier leaves its orbital on the defect, the difference of the two curves is extended as a straight line. Levels have Kumagai and Oba's correction (Phys. Rev. B 89, 195205), and count from that method's own band edges. The ions beyond the cell are added, as a second vibration that a point charge displaces, to the relaxation energies, Huang–Rhys factors, light, barriers and cross-sections. Cross-sections follow Alkauskas, Yan and Van de Walle (Phys. Rev. B 90, 075202), on each method's anharmonic curves. All take HSE06's electron–phonon coupling with the bands within 26 meV of the edge, uncorrected for the cell's charge, and a point charge's Sommerfeld factor at HSE06's harmonic mean mass. That analysis is by our own code. There is no spin–orbit coupling, dispersion term, vibrational entropy or narrowing of the gap by vibrations.", "lab_check": {"result": "This kind missed most of the marks that were set before it was compared with measurements. Only its levels passed. The figures are HSE06's, mostly for Si, Ge and GaN, and no gate oxide or silicon nitride was checked.", "levels": "Passed in HSE06 and DD-r²SCAN, and missed in the other two. 55 of 57 were found, and missed by 0.13 eV on average (10% of the gap), and by up to 0.67. DD-r²SCAN's missed by 0.13, HISS's by 0.18 and r²SCAN's by 0.28. Differences within a host missed by 0.14 eV, which is 90% of their mean size, though those over 0.2 eV had the right sign in 93% of pairs. The only three in oxides (Ga₂O₃ and ZnO) were all about 0.4 eV too shallow (34 to 71% of their depth). HSE06's gaps of GaN and AlN are 8% too narrow, and the other hybrids' 5 to 16% too wide. Oxides' gaps may be further off.", "relaxation_energies": "Missed. 20 were too large by 0.17 eV on average (53% of the measured mean), as an offset and not a factor, and the other hybrids' were larger still. In GaN about 0.07 eV of that comes from how the measured ones are defined. Changes within a host were good to 28%, and those over 0.1 eV had the right sign in 96% of pairs. Ten phonon energies were 37% too low, largely as they leave out the ions beyond the cell.", "light": "Missed. All 16 energies were too low, by 0.45 eV on average (17%; DD-r²SCAN's missed by 12% and HISS's by 11%) and by up to 1.3 in ZnO, though changes over 0.2 eV within a host all had the right sign. Ten widths in GaN were within 11% on average, but their order was unreliable.", "cross_sections": "Missed badly. 30 of 44 got a value. The 16 that release under three times their relaxation energy were off by a median factor of 10, and by up to 10⁵. The other 14 were off by a median factor of about 6,000, and by up to 10¹⁰ or more, nearly all too low, as were all 7 at attractive centres.", "barriers": "Missed. The cross-sections' own had a value for only 11, which missed by 0.02 eV on average, or as much as their size. Of the 16 classical barriers on the curves, 8 were under 0.1 eV, and the rest were 0.12 to 2.3 eV. So a high barrier or a small cross-section here doesn't show that the real capture is slow."}, "known_error": "A random sample, of 69 levels of 25 defects, was repeated in HSE06 in a cell about twice as large, at one k-point. In gaps over 2 eV the levels moved by 0.3% of the gap on average, the relaxation energies by 1.5% of their mean and the barriers by 5% of theirs. In narrower gaps those were 1.3%, 7% and 27%, the last mostly in a few cases. Cross-sections typically moved under twofold, but at worst by over 10⁵ (in Ge). By the later, fuller set of those repeats, about one in nine distances between the minima, and one in seven Huang–Rhys factors, moved by 10% or more. Searching 26 crossings in all coordinates changed their barriers by about 20% of their mean, and lowered 5 by over 0.1 eV. In a small cell, VASP's HSE06 repeated 172 sums of the two relaxation energies to 0.3% of their mean in the wider gaps, and to 0.5% in the narrower. In one more it ended in another electronic state, and was 55% higher. A barrier that rests on an extended curve is rough. Searching 61 defects again, with three times the random moves, found a lower state at 7 of their 183 stable charges (4%).", "definitions": "Q is the mass-weighted distance along the straight line from the higher charge's minimum (x = 0) to the lower's (x = 1). A charge's relaxation energy is its energy at the other's structure above its own minimum. Its phonon energy is from the cell's curvature along Q about that minimum, and its Huang–Rhys factor counts the phonons in its relaxation. A barrier on the curves is the least classical energy at which the two states meet, with the carrier at its band's edge. Tunnelling or a crossing off the line can make a real activation energy far lower, and a repulsive centre's field adds to it. Marcus's is (released − λ)²/4λ, for the mean relaxation energy λ, where the two are within twofold. A capture is inverted if it releases more than the final charge's relaxation energy. Light's energies are vertical ones, between the level and that band's edge. They're given where they lie in the gap and both charges keep the carrier on the defect, and don't show that it glows. A width is at half height, for a Gaussian. It takes one vibration along the line for all those in the cell, and so is narrower than they would give wherever soft and stiff ones both take part. A cross-section is for direct capture by many phonons alone, into one final structure, and is the coefficient over √(3kT/m), with the density-of-states mass. It leaves out capture through excited or hydrogen-like states, other vibrations, Auger capture and light, so a real one can be far larger. The carrier is taken to be in its band, though many oxides trap holes by themselves. A host's atom between the sites, with an empty site beside it, has sometimes just swung aside by about 1 Å, with its bonds whole. A small v is a vacancy.", "notes_with_values_in_HSE06_unless_they_name_another_method": ["In this host HSE06 traps a hole with no defect, about 0.35 eV from its band's edge. So a defect binds one only by as much as its level is deeper than that.", "Some of these results are doubtful; see the notes after them."], "band_gap_eV": {"HSE06": 5.62, "DD-r²SCAN": 6.33, "HISS": 6.49, "r²SCAN": 4.47}, "level_above_valence_band_eV": {"HSE06": 3.45, "DD-r²SCAN": 3.7, "HISS": 3.98, "r²SCAN": 2.54}, "distance_between_the_minima_u½Å": {"HSE06": 2.57, "DD-r²SCAN": 2.53, "HISS": 2.5, "r²SCAN": 2.56}, "longest_move_of_an_atom_Å": {"HSE06": 0.32, "DD-r²SCAN": 0.32, "HISS": 0.31, "r²SCAN": 0.33}, "part_of_each_relaxation_energy_from_ions_beyond_the_cell_eV": 0.29, "states": [{"charge": 3, "net_spin_μB": 0, "structure_in_HSE06": "One Al lies between the sites, with 4 O at 1.80 to 1.94 Å, 1 C at 1.96 Å, 1 Hf at 2.89 Å and 1 Zr at 2.91 Å. One C lies between the sites, with 2 O at 1.28 to 1.29 Å and 1 Al at 1.96 Å. A 3-fold site of O is empty, 2.85 Å from the Al and 2.02 Å from the C. A 7-fold site of Hf is empty, 1.01 Å from the Al and 1.02 Å from the C. The two empty sites are 2.04 Å apart. Those two atoms are 1.96 Å apart.", "relaxation_energy_eV": {"HSE06": 1.65, "DD-r²SCAN": 1.72, "HISS": 1.8, "r²SCAN": 1.55}, "phonon_energy_meV": {"HSE06": 41, "DD-r²SCAN": 42, "HISS": 44, "r²SCAN": 40}, "Huang_Rhys_factor": {"HSE06": 37.0, "DD-r²SCAN": 37.0, "HISS": 38.0, "r²SCAN": 35.0}}, {"charge": 2, "net_spin_μB": 1, "structure_in_HSE06": "One Al lies 0.82 Å from a 7-fold site of Hf, with 4 O at 1.80 to 1.96 Å and 1 C at 1.93 Å. One C lies between the sites, with 2 O at 1.37 to 1.39 Å, 1 Al at 1.93 Å and 1 Hf at 2.90 Å. A 3-fold site of O is empty, 2.67 Å from the Al and 1.73 Å from the C. Those two atoms are 1.93 Å apart.", "relaxation_energy_eV": {"HSE06": 1.35, "DD-r²SCAN": 1.44, "HISS": 1.53, "r²SCAN": 1.26}, "phonon_energy_meV": {"HSE06": 42, "DD-r²SCAN": 44, "HISS": 46, "r²SCAN": 41}, "Huang_Rhys_factor": {"HSE06": 29.0, "DD-r²SCAN": 30.0, "HISS": 31.0, "r²SCAN": 27.0}}], "electron_capture": {"reaction": "Al_Hf–C_O(+3) + e⁻ → Al_Hf–C_O(+2)", "centre": "attractive", "energy_released_eV": {"HSE06": 2.17, "DD-r²SCAN": 2.63, "HISS": 2.51, "r²SCAN": 1.92}, "barrier_rests_on_an_extended_curve_in": "DD-r²SCAN, HISS and r²SCAN", "Marcus's_barrier_eV": {"HSE06": 0.07, "DD-r²SCAN": 0.18, "HISS": 0.11, "r²SCAN": 0.05}, "emitted_light_eV": {"HSE06": 0.82, "DD-r²SCAN": 1.19, "HISS": 0.99, "r²SCAN": 0.66}, "its_width_at_0_K_eV": {"HSE06": 0.51, "DD-r²SCAN": 0.53, "HISS": 0.55, "r²SCAN": 0.49}, "absorbed_light_that_frees_the_carrier_eV": {"HSE06": 3.82, "DD-r²SCAN": 4.35, "HISS": 4.31, "r²SCAN": 3.47}, "doubts_on_the_cross_section": "A value over 2.4e-14 cm² passes what s-wave scattering allows at 300 K, so it only shows that the capture is very fast.", "direct_multiphonon_cross_section_at_300_K_cm²": {"HSE06": 1.2e-14, "DD-r²SCAN": 1.2e-16, "HISS": 2.8e-15, "r²SCAN": 8.2e-14}, "its_range_among_the_hybrids_in_decades": 2.0, "in_HSE06": {"coupling_eV_per_u½Å": 0.06, "coupling_taken_at": "Al_Hf–C_O(+2)", "Sommerfeld_factor_at_300_K": 28.0, "coefficient_at_300_K_cm³_per_s": 1e-07, "cross_section_cm²": {"150 K": 1.3e-14, "450 K": 1.7e-14}, "its_activation_energy_near_300_K_eV": 0.01}}, "hole_capture": {"reaction": "Al_Hf–C_O(+2) + h⁺ → Al_Hf–C_O(+3)", "centre": "repulsive", "energy_released_eV": {"HSE06": 3.45, "DD-r²SCAN": 3.7, "HISS": 3.98, "r²SCAN": 2.54}, "Marcus's_barrier_eV": {"HSE06": 0.64, "DD-r²SCAN": 0.71, "HISS": 0.81, "r²SCAN": 0.23}, "emitted_light_eV": {"HSE06": 1.8, "DD-r²SCAN": 1.98, "HISS": 2.18, "r²SCAN": 1.0}, "its_width_at_0_K_eV": {"HSE06": 0.67, "DD-r²SCAN": 0.69, "HISS": 0.72, "r²SCAN": 0.64}, "absorbed_light_that_frees_the_carrier_eV": {"HSE06": 4.8, "DD-r²SCAN": 5.14, "HISS": 5.51, "r²SCAN": 3.8}, "doubts_on_the_cross_section": "With the coupling at Al_Hf–C_O(+2) instead, HSE06 gives under 1e-24 cm².", "direct_multiphonon_cross_section_at_300_K_cm²": {"HSE06": 7.1e-23, "DD-r²SCAN": 1.1e-23, "HISS": 1.9e-24, "r²SCAN": 1.7e-19}, "its_range_among_the_hybrids_in_decades": 1.6, "in_HSE06": {"coupling_eV_per_u½Å": 0.038, "coupling_taken_at": "Al_Hf–C_O(+3)", "Sommerfeld_factor_at_300_K": 0.00048, "coefficient_at_300_K_cm³_per_s": 5.2e-16, "cross_section_cm²": {"150 K": "under 1e-24", "450 K": 1.8e-21}, "its_activation_energy_near_300_K_eV": 0.2}}, "agreement_between_methods": {"the_level_lies": {"in the gap's upper half": "HSE06, DD-r²SCAN, HISS and r²SCAN"}, "the_lower_barrier_on_the_curves_is": {"the electron's": "HSE06, DD-r²SCAN and HISS", "neither, within 0.05 eV or both too high": "r²SCAN"}, "the_electron's_capture_is": {"inverted": "HSE06, DD-r²SCAN, HISS and r²SCAN"}, "the_hole's_capture_is": {"inverted": "HSE06, DD-r²SCAN, HISS and r²SCAN"}, "range_of_λ_among_the_hybrids_as_percent_of_its_mean": 10}, "atoms_in_HSE06": {"orbital_that_takes_the_carrier": "By Löwdin's projections at x = 0.5 and one k-point, which can make like atoms differ, it has 47% on C1 (mostly p), 12% on O1 (mostly p), 8% on O2 (mostly p) and 7% on Zr1 (mostly d), and 2% on the half of the atoms that is furthest from the defect.", "bonds_and_near_distances_that_change_most_Å_from_+3_to_+2": ["Zr4–O1 2.531 → 2.381", "O2–C1 1.294 → 1.394", "O1–C1 1.277 → 1.374", "Hf2–C1 2.990 → 2.895", "Zr3–O2 2.383 → 2.291", "Zr2–Al1 2.912 → 2.996"], "columns": "atom | place at x = 0, in Å from the defect's middle | move to x = 1, in Å | moments at x = 0 and 1, in μB | Bader charges likewise", "nearest_atoms": ["Al1 | -0.06 -1.36 0.07 | 0.00 0.19 0.01 | 0.00 0.06 | 2.55 2.54", "C1 | 0.73 0.40 0.39 | -0.15 0.24 -0.14 | 0.00 0.48 | 1.08 0.39", "O1 | 1.66 0.80 -0.40 | 0.10 -0.02 -0.05 | 0.00 0.13 | -1.32 -1.30", "O2 | 0.75 0.85 1.60 | 0.02 0.01 0.01 | 0.00 0.10 | -1.35 -1.30", "O3 | -1.26 -1.47 1.41 | 0.00 0.01 -0.01 | 0.00 0.00 | -1.48 -1.49", "O4 | 1.20 -1.79 -1.18 | -0.04 0.02 0.03 | 0.00 0.01 | -1.49 -1.49", "O5 | -1.47 -1.40 -1.13 | 0.00 -0.01 0.01 | 0.00 0.00 | -1.48 -1.48", "O6 | 1.30 -1.80 1.37 | -0.02 0.04 -0.01 | 0.00 0.01 | -1.46 -1.46", "O7 | -1.43 3.34 -1.10 | -0.02 0.07 -0.01 | 0.00 0.01 | -1.41 -1.41", "Hf1 | -2.69 2.38 0.25 | 0.04 -0.01 0.00 | 0.00 0.03 | 2.76 2.75", "Zr1 | -0.15 2.40 -2.57 | 0.00 -0.01 0.05 | 0.00 0.04 | 2.71 2.71", "O8 | -0.68 -3.58 -0.45 | -0.07 -0.10 -0.08 | 0.00 0.00 | -1.42 -1.39", "O9 | -3.29 0.66 -0.60 | 0.00 0.00 0.01 | 0.00 0.00 | -1.38 -1.38", "O10 | -1.90 1.30 1.86 | -0.03 0.01 0.04 | 0.00 0.01 | -1.36 -1.36", "Zr2 | -0.22 -2.76 -2.48 | 0.00 -0.01 0.03 | 0.00 0.00 | 2.74 2.74", "Zr3 | 2.46 -0.40 2.67 | -0.05 0.03 -0.06 | 0.00 0.02 | 2.75 2.75", "Hf2 | 2.85 2.50 0.20 | -0.02 -0.04 -0.01 | 0.00 0.02 | 2.77 2.78", "Zr4 | 2.42 -0.42 -2.48 | -0.02 0.03 0.06 | 0.00 0.01 | 2.75 2.76"]}, "curves_in_HSE06": {"columns": "x | Q in u½Å | the cell's energy in eV above its own minimum, of Al_Hf–C_O(+3) | of Al_Hf–C_O(+2). Brackets mark a point that the curve leaves out, as one charge's electrons are changing their state there or before it, and a dash one that wasn't obtained.", "points": ["-1.39 | -3.56 | 2.632 | –", "-1.04 | -2.67 | 1.419 | –", "-0.69 | -1.76 | 0.603 | (2.302)", "-0.33 | -0.83 | 0.135 | 1.635", "0.00 | 0.00 | 0.000 | 1.061", "0.25 | 0.64 | 0.082 | 0.656", "0.50 | 1.28 | 0.332 | 0.315", "0.75 | 1.92 | 0.759 | 0.084", "1.00 | 2.57 | 1.363 | 0.000", "1.33 | 3.41 | 2.413 | 0.155", "1.64 | 4.22 | 3.658 | 0.602", "1.98 | 5.08 | 5.158 | 1.390", "2.35 | 6.03 | (6.834) | 2.578"]}, "host_crystal": {"primitive_cell_Å": ["0.0000 5.0511 0.0000", "-0.0077 0.0000 5.0781", "5.2654 0.0000 -0.0080"], "supercell_matrix": [[-2, 1, -1], [1, -2, -1], [-1, -2, 1]], "nearest_image_Å": 12.5, "means_over_directions_in_r²SCAN": {"optical_permittivity": 4.88, "static_permittivity": 23.6, "mean_longitudinal_optical_phonon_meV": 83}, "masses_of_one_band_and_valley_in_HSE06": {"electron": {"density_of_states": 1.8, "harmonic_mean": 1.8}, "hole": {"density_of_states": 2.5, "harmonic_mean": 1.7}}}, "notes_on_the_results": {"notes_with_values_in_HSE06_unless_they_name_another_method": ["In Al_Hf–C_O(+3), Al has left its site.", "In Al_Hf–C_O(+3), C has left its site.", "In Al_Hf–C_O(+2), C has left its site.", "Al_Hf–C_O(+2) is never the lowest charge (a negative U), by at least 0.00 eV: +3 and 0 are equal at 3.45 eV from the valence band's edge."]}, "run_times": ["HSE06 relaxation and search for lower electronic states in our DFT code, 3 runs (144 atoms): 28 to 36 s each on one H100.", "HSE06 in our DFT code: both charges' relaxations, the points of both curves, and the searches for lower electronic states (144 atoms): 211 s on one H100.", "HSE06 relaxation of the perfect supercell, and band edges in the primitive cell, in our DFT code (144 atoms): 24 s on one H200.", "HSE06 electron–phonon couplings with the band edges in our DFT code (144 atoms): 138 s on one H100.", "DD-r²SCAN in our DFT code: both charges' relaxations, the points of both curves, and the searches for lower electronic states (144 atoms): 326 s on one H100.", "DD-r²SCAN relaxation of the perfect supercell, and band edges in the primitive cell, in our DFT code (144 atoms): 24 s on one H200.", "HISS in our DFT code: both charges' relaxations, the points of both curves, and the searches for lower electronic states (144 atoms): 295 s on one H100.", "HISS relaxation of the perfect supercell, and band edges in the primitive cell, in our DFT code (144 atoms): 34 s on one H200.", "r²SCAN in our DFT code: both charges' relaxations, the points of both curves, and the searches for lower electronic states (144 atoms): 938 s on 32 vCPUs (Intel Xeon 6975P-C).", "r²SCAN relaxation of the perfect supercell, and band edges in the primitive cell, in our DFT code (144 atoms): 17 s on 32 vCPUs (AMD EPYC)."]}